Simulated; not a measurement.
{"formula": "TaPd14Cu", "space_group": "P4/mmm", "property": "plasma frequency and Fermi velocity", "method": {"name": "r²SCAN", "program": "The DFT code and BoltzTraP2 26.3.1", "known_error": "In our tests on 28 metals, its plasma frequencies missed the measured ones by 13% in the median and were mostly too high, most of all in the magnets Fe and FeSn, at 1.7 and 2.6 times the measured."}, "notes": ["The sums over the Fermi surface are at 300 K, without spin–orbit coupling. The plasma frequency is Drude's, unscreened. All electrons are taken to have one mean free path λ, which isn't calculated. Correlations that make electrons heavier are left out."], "caution": "Some of these results are doubtful; see the notes after them.", "structure": {"cell": {"a": 5.55, "c": 7.711}, "sites": [["Ta", "1a", 0, 0, 0], ["Pd", "1b", 0, 0, 0.5], ["Pd", "1d", 0.5, 0.5, 0.5], ["Pd", "2e", 0, 0.5, 0.5], ["Pd", "2f", 0, 0.5, 0], ["Pd", "8r", 0.2487, 0.2487, 0.2424], ["Cu", "1c", 0.5, 0.5, 0]], "relaxed_in": "r²SCAN", "starting_structure": "a calculated one from the Alexandria database"}, "values": {"plasma_frequency_eV": 4.11, "rms_fermi_velocity_1e5_m_per_s": 3.5, "resistivity_times_mean_free_path_1e-16_ohm_m2": 12.1, "lowest_plasma_frequency_eV": 3.6, "highest_plasma_frequency_eV": 4.34, "resistivity_times_mean_free_path_along_best_axis_1e-16_ohm_m2": 11.3, "resistivity_times_mean_free_path_along_worst_axis_1e-16_ohm_m2": 13.9}, "ground_state": {"method": "r²SCAN", "program": "dft", "energy_above_hull_meV_per_atom": 21, "magnetic_order": "none"}, "notes_on_the_results": {"notes": ["The plasma frequency is 4.34 eV in the ab plane and 3.60 along c, with a root mean square of 4.11. On their own k-mesh, these sums have 0.79 states per eV and atom at the Fermi level.", "The resistivity times λ is 11.3 × 10⁻¹⁶ Ω m² in the ab plane and 13.9 along c, with a harmonic mean of 12.1.", "A check of the slopes at some points suggests that the interpolation makes the plasma frequency about 4% too low."]}, "run_times": {"this_property": ["r²SCAN single point with band energies, 42 runs (16 atoms, 245 k-points): from 15 s (bands at 40 k-points) to 2.0 min (bands at 505 k-points) on 16 vCPUs (Intel Xeon), summing to 35 min.", "BoltzTraP2, band interpolation and Boltzmann transport, 5 runs (16 atoms, 18 bands): from 3 s (40 irreducible k-points) to 18 s (1,404 irreducible k-points) on 4 vCPUs (AMD EPYC), summing to 41 s.", "BoltzTraP2, band interpolation and Boltzmann transport, 2 runs (16 atoms, 18 bands): 74 s (3,756 irreducible k-points) and 10 min (10,092 irreducible k-points) on 32 vCPUs (AMD EPYC).", "Together these used 15 vCPU-hours."]}}